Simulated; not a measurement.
{"formula": "C20H16Cl2N2O4Zn2", "space_group": "P-1", "property": "band gap under pressure", "method": {"name": "r²SCAN+rVV10, from cells of slightly less and more volume with the shape and atoms relaxed, at 0 K", "program": "dft", "known_error": "In our tests of r²SCAN on nine mostly stiff crystals without moments, the gap's dE/d ln V was on average 1.0 eV from the measured one and its dE/dP 7 meV per GPa, though a soft crystal's error per GPa can be many times that."}, "notes": ["Its molecules, chains or layers are only weakly bound to one another, so the modulus, and any slope per GPa, is rough.", "The remaining notes are on the crystal's structure and ground state.", "The gap in r²SCAN+rVV10 is typically 20 to 30% too narrow, by our tests."], "structure": {"cell": {"a": 7.084, "b": 7.291, "c": 9.985, "alpha": 75.5, "beta": 74.59, "gamma": 85.31}, "sites": [["N", "2i", 0.2428, 0.1071, 0.2744], ["H", "2i", 0.028, 0.7691, 0.7379], ["H", "2i", 0.1111, 0.4562, 0.6174], ["H", "2i", 0.1285, 0.3262, 0.8984], ["H", "2i", 0.192, 0.3899, 0.4555], ["H", "2i", 0.2098, 0.0668, 0.6232], ["H", "2i", 0.3415, 0.6516, 0.4077], ["H", "2i", 0.3547, 0.0554, 0.9495], ["H", "2i", 0.498, 0.9609, 0.298], ["Zn", "2i", 0.3977, 0.3423, 0.1748], ["C", "2i", 0.052, 0.0682, 0.6409], ["C", "2i", 0.0478, 0.0992, 0.2962], ["C", "2i", 0.0497, 0.7638, 0.4006], ["C", "2i", 0.0589, 0.418, 0.5339], ["C", "2i", 0.0731, 0.1835, 0.9424], ["C", "2i", 0.1274, 0.8482, 0.027], ["C", "2i", 0.1997, 0.0316, 0.9695], ["C", "2i", 0.2518, 0.7745, 0.3778], ["C", "2i", 0.2647, 0.6878, 0.0577], ["C", "2i", 0.3415, 0.9473, 0.3157], ["O", "2i", 0.1939, 0.5312, 0.136], ["O", "2i", 0.4475, 0.7132, 0.0078], ["Cl", "2i", 0.3979, 0.6215, 0.7013]], "relaxed_in": "r²SCAN+rVV10", "starting_structure": "a measured one from the Crystallography Open Database"}, "values": {"gap_slope_with_pressure_meV_per_GPa": -143, "gap_slope_with_log_volume_eV": 2.08, "least_direct_gap_slope_with_log_volume_eV": 1.66, "hydrostatic_bulk_modulus_GPa": 14.5}, "ground_state": {"method": "r²SCAN+rVV10", "program": "dft", "energy_above_hull_meV_per_atom": 171, "band_gap_eV": 3.66, "magnetic_order": "none"}, "notes_on_the_results": {"notes": ["With 2% less and more volume (steps of 0.02 in ln V), and the shape and atoms relaxed, the pressure changes by +0.31 and −0.27 GPa, which is a bulk modulus of 14.5 GPa. Each 1% of volume changes a by 0.51%, b by 0.09% and c by 0.54%, and the angles too.", "The r²SCAN+rVV10 gap changes by −44 meV when squeezed and by +39 meV when stretched, so dE/d ln V is 2.08 eV and dE/dP is −143.3 meV per GPa.", "The least direct gap changes by −35 meV when squeezed and by +32 meV when stretched, so its dE/d ln V is 1.66 eV and its dE/dP is −114.9 meV per GPa."]}, "run_times": {"this_property": ["r²SCAN+rVV10 relaxation in a fixed cell, 11 runs (46 atoms, 100 k-points): from 25 s (1 step) to 96 s (9 steps) on 16 vCPUs (AMD EPYC), summing to 12 min.", "r²SCAN+rVV10 single point with band energies, 3 runs (46 atoms, 24 k-points, bands at 56 k-points): 13 to 18 s each on 16 vCPUs (AMD EPYC), summing to 45 s.", "Together these used 3.5 vCPU-hours."]}}